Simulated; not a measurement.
{"formula": "Ca2LaNbO6", "space_group": "R3", "property": "point defect", "of": {"defect": "Ca on La's site"}, "method": {"name": "DD-RSH-CAM supercell at one k-point, with the atoms held where r²SCAN left them after a search in PBEsol, and corrected for its size", "program": "VASP 6.6.1, with our DFT code for the band gap and the permittivities, and pydefect 0.10.1 for the correction"}, "notes": ["Charges from +1 to −1 were calculated, in a supercell of 60 atoms whose images lie 10.1 Å apart. There, at one mean-value k-point, away from Γ, VASP relaxed nine defect structures with PBEsol, and then, with r²SCAN, the best at each charge that the defect held. A relaxation stops, often at its first step in the second functional, once it is predicted to gain under 4 meV more in the first or 8 meV in the second, and that gain is counted. One that runs out of steps may have up to 50 meV left. The size correction (after Kumagai and Oba) uses a static permittivity of 21.", "VASP then ran DD-RSH-CAM on four of the defect's structures and on the perfect cell, with the atoms held. Those are the states that were stable in r²SCAN or might become so, and the hybrid hasn't tested any other charge. The valence-band top is the perfect cell's highest level, moved by r²SCAN's step from its k-point to the true top, and the gap of 6.7 eV is DD-RSH-CAM's by our DFT code. DD-RSH-CAM's share of exact exchange falls from 100% at short range to 24% at long range, which is the inverse of the crystal's electronic permittivity, and is half way between at 0.3 Å. Where a band edge is made of d levels whose shell isn't full, DD-RSH-CAM's gap can be far too wide: by 1 to 3 eV in the monoxides from MnO to NiO (Liu et al., 2020, J. Phys.: Condens. Matter 32, 015502). In our tests it is 0.7 eV too wide in TiO₂, whose shell is empty, and in LiCoO₂, whose cobalt has no moment, it is 6.5 eV where HSE06 gives 4.2.", "This Ca has no valence electron left to give once the defect's charge is −1, so at +1 the further holes are on the host's atoms. Only the nearest neighbours are listed, so longer bonds may be left out.", "The remaining notes are on the crystal's structure and ground state.", "The crystal lies 60 meV per atom above another structure of this formula, one built by analogy with a form of Ca₂NdNbO₆, in space group Pc.", "In a wide-gap oxide of Ti, V, Nb, Ta, Mo or W, the gap in r²SCAN is typically 0 to 15% below the measured edge of absorption, by our tests."], "caution": "Some of these results are doubtful; see the notes after them.", "structure": {"cell": {"a": 5.771, "c": 14.967}, "sites": [["Ca", "3a", 0, 0, 0], ["Ca", "3a", 0, 0, 0.4956], ["La", "3a", 0, 0, 0.2241], ["Nb", "3a", 0, 0, 0.71], ["O", "9b", 0.0163, 0.3926, 0.4383], ["O", "9b", 0.066, 0.6712, 0.2839]], "relaxed_in": "r²SCAN", "starting_structure": "a calculated one from the Alexandria database"}, "values": {"host_band_gap_eV": 6.68, "stable_charges": [1, -1], "further_charges_may_be_stable": true, "transition_levels": [{"charges": "+1/-1", "above_valence_band_eV": 1.89, "below_conduction_band_eV": 4.79}]}, "ground_state": {"method": "r²SCAN", "program": "our DFT code", "energy_above_hull_meV_per_atom": 60, "magnetic_order": "none"}, "notes_on_the_results": {"notes": ["As the Fermi level rises through the gap, the defect's charge goes from +1 to −1. (+1/−1) lies 1.89 eV above the valence-band top and 4.79 eV below the conduction-band bottom. It takes more than one electron at once, but there the charge 0 lies 0.02 eV higher, so near that a negative U isn't shown.", "Counting from the valence-band top, the study from r²SCAN's energies, in HSE06's gap of 5.3 eV, has (+1/0) unsettled at 0.80 eV; (0/−1) at 1.00 eV. That puts (0/−1) 4.32 eV below HSE06's conduction-band bottom. That study's energy at a charge of 0 isn't plain r²SCAN's, whose self-interaction tends to spread a carrier. The trapped hole's energy is taken from its orbital, as calculated in the same structure without that carrier.", "At a charge of −1, it has 6 O at 2.27 to 2.54 Å, where La had 6 O at 2.30 to 2.58 Å. At a charge of +1, it has 6 O at 2.27 to 2.50 Å, where La had 6 O at 2.30 to 2.58 Å, and one O atom has moved 0.8 Å off its site, and two O have formed a bond of 1.51 Å.", "At a charge of +1, DD-RSH-CAM leaves a force of 1.1 eV/Å, net of any in the perfect cell, on an atom, so that state might gain up to some tenths of an eV by relaxing. With self-interaction taken out, the study in r²SCAN traps a hole 1.00 eV from the valence-band top, at a charge of 0. Methods can differ by half an eV or more on such a carrier, even on one structure."], "on_the_method": {"known_error": "This sort of defect wasn't checked systematically, but donors' levels deeper than 0.1 eV were 0.4 eV from measured ones on average, and anion vacancies' 0.2 eV."}}, "run_times": {"this_property": ["Our DFT code, r²SCAN DFPT permittivity and Born charges with their ground state (10 atoms, 4×4×4 k-mesh, further k-points of its own for the field's response): 9 s on 16 vCPUs (AMD EPYC).", "Our DFT code, RPA@r²SCAN dielectric matrix at one q-point with its ground state (10 atoms, 4 k-points, 1,292 empty bands, 150 eV screening cutoff): 10 s on 16 vCPUs (AMD EPYC).", "Our DFT code, DD-RSH-CAM single point (10 atoms, 50 k-points): 29 s on 16 vCPUs (AMD EPYC).", "Our DFT code, DD-RSH-CAM's screened stand-in single point with band energies (10 atoms, 50 k-points, bands at 6 k-points): 57 s on 16 vCPUs (AMD EPYC).", "Our DFT code, r²SCAN single point (10 atoms, 4×4×4 k-mesh): 8 s on 4 vCPUs (AMD EPYC).", "Our DFT code, HSE06 single point with band energies (10 atoms, 50 k-points, bands at 6 k-points): 46 s on 16 vCPUs (AMD EPYC).", "Our DFT code, r²SCAN single point with band energies (10 atoms, 5×5×5 k-mesh, bands at 4 k-points): 9 s on 4 vCPUs (AMD EPYC).", "Our DFT code, r²SCAN DFPT Γ-point phonons, permittivity and Born charges with their ground state (10 atoms, 4×4×4 k-mesh, further k-points of its own for the field's response): 19 s on 16 vCPUs (AMD EPYC).", "pydefect, finite-size charge corrections, 14 runs: 2 to 3 s each on 4 vCPUs, summing to 29 s.", "Its runs, timed or not, include those on the perfect crystal, and the semilocal search for the defect's structures."]}}